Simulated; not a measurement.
{"material": "amorphous SiO₂/largely crystalline HfO₂ with an oxide layer of 75% Ti and 25% Li", "family": "dipole layers between amorphous silica and largely crystalline hafnia", "design": {"dopant": "Li", "codopant": "Ti", "share": 75}, "added_cations_1e14_per_cm2": {"Li": 1.81, "Ti": 5.44}, "method": "Learned potentials made this structure. NEP89 quenched the two films, and PET-MAD relaxed them, and then, with every mass set to 25 u, melted the middle of the stack at 5000 K, held it at 3200 K for 4.5 ps, cooled it to 1400 K in 9 ps and then to 100 K, and relaxed it. r²SCAN at 500 eV (PAW, Γ point, dipole correction) then relaxed it for up to 12 steps, towards 0.12 eV/Å. Atoms tagged 0 stayed where the potentials put them, and those tagged 2 moved as one body. The undoped stacks' and crystalline oxides' values were calculated beforehand in the DFT code, with the same PAW files. A threshold shift is the vacuum step of a blank, which is the same stack with a layer of HfO₂, less this stack's.", "check_against_measurements": "This method missed its check: for six elements, differences between mean shifts were 0.32 V off, where 0.25 was allowed and predicting no change gives 0.44. That supports a large change's direction, and not its size. The other quantities are unchecked. No measured shift was compared for Li. Measured with Ti alone, in other stacks: about +0.25 V for 1 nm of its oxide (Maeng et al., Applied Physics Letters 96, 082905, 2010).", "limits": "There is no silicon channel, gate metal or fixed charge, and the layer was put at the interface by hand. The potentials have no explicit long-range electrostatics. PET-MAD's energies favour large dipoles more than r²SCAN's do, so it probably exaggerates differences between layers. The slab's free faces can set its gap. The melt's height is fixed by an assumed volume for each oxide, which the added thickness mostly repeats.", "note": "This is one small glass. Its step scatters from glass to glass by 0.6 to 1.2 V, depending on the layer, so only the mean of many is a prediction. A state's shares are as the DFT code divides it among the atoms, and another division would give other shares.", "zero_of_the_shifts": "The blank only adds HfO₂ to HfO₂, which should shift nothing, yet its vacuum step lies 0.26 ± 0.05 V from that of the stack with no layer, for an unknown cause. So the zero of these shifts is unsure by about that much, and those from the blank were mostly more negative than the measured ones.", "threshold_shift_of_all_cells_V": {"mean": -0.454, "standard_error": 0.077, "cells": 128, "mean_from_the_stack_with_no_layer": -0.189}, "r2SCAN": {"vacuum_step_hafnia_less_silica_eV": -0.634, "slab_gap_eV": 3.329, "highest_filled_state_shares": {"O": 0.95, "Si": 0.0, "Hf": 0.05, "Ti": 0.0, "Li": 0.0}, "lowest_empty_state_shares": {"O": 0.19, "Si": 0.01, "Hf": 0.02, "Ti": 0.79, "Li": 0.0}, "threshold_shift_V": -1.156, "largest_force_left_eV_per_angstrom": 0.057, "dopants": {"Li": {"effective_coordination_number": 2.99, "oxygen_bond_angstrom": 2.005, "share_of_its_oxygens_on_Si": 0.57, "share_of_its_oxygens_on_Hf": 0.14}, "Ti": {"effective_coordination_number": 4.41, "oxygen_bond_angstrom": 1.862, "share_of_its_oxygens_on_Si": 0.38, "share_of_its_oxygens_on_Hf": 0.43}}, "Si_O_Si_bridges": 43, "oxygens_on_one_Si": 10, "O_O_bonds": 0}, "structure_from_the_learned_potentials": {"cell_angstrom": [10.5, 10.5, 29.0], "elements": "O O Si O Si O Si O O O O Si O Si O O Si O O O O O O Si O O O O Si O O O Si Si Si O O Si O O Si O Si O O Si Si O O Si O Si Si O Si Si O O O O O O O O O O O Si O O Si Si Hf O O Hf O Hf Hf O O O O O O Hf O Hf O O O O O Hf Hf O Hf Hf O O Hf Hf O O Hf Hf Hf O O Hf O Hf O O O O O O Hf Hf O O O Hf O Hf O O O O O O O O O O O O Hf O O O Hf Hf O O Ti O O O O Ti Ti Li O O Ti Ti O Ti Li O O O O", "tags": "111000110001001010101111110011110111101001001100010100001011100110110101222222112212222211212222122111211211212111222212121211211121111121121121111111111111111111111", "positions_angstrom": [[7.48, 2.852, 10.556], [3.25, 5.421, 10.157], [0.232, 6.615, 11.204], [10.055, 2.446, 9.205], [4.059, 4.326, 6.255], [10.076, 6.903, 8.046], [2.939, 5.847, 11.679], [8.347, 1.592, 12.927], [9.13, 8.247, 6.168], [6.52, 6.773, 8.009], [8.006, 0.011, 6.1], [4.213, 8.532, 10.814], [5.602, 4.932, 6.189], [1.937, 6.441, 5.947], [1.095, 7.278, 9.988], [5.473, 0.71, 6.837], [8.094, 5.424, 11.802], [7.048, 4.171, 8.241], [7.655, 6.918, 12.357], [9.766, 10.467, 7.953], [8.635, 0.617, 10.482], [5.494, 7.93, 10.051], [3.332, 9.337, 9.688], [2.93, 0.412, 9.503], [4.95, 3.526, 9.709], [10.035, 7.89, 11.908], [3.003, 5.303, 5.409], [2.064, 6.485, 7.572], [8.866, 0.18, 13.6], [3.912, 3.072, 15.11], [2.116, 3.23, 9.618], [3.777, 4.934, 12.697], [3.913, 1.186, 6.681], [8.449, 8.204, 11.714], [6.534, 3.892, 9.775], [4.59, 9.522, 12.033], [1.364, 5.848, 12.055], [9.46, 9.825, 6.463], [6.792, 5.182, 10.794], [7.665, 1.368, 8.294], [1.809, 9.397, 6.204], [8.052, 8.11, 10.113], [6.841, 5.403, 7.186], [6.835, 9.361, 8.213], [8.21, 9.528, 12.585], [0.929, 2.231, 10.091], [6.793, 7.977, 9.068], [0.389, 10.054, 5.679], [3.007, 0.001, 5.972], [0.503, 2.696, 15.62], [3.948, 2.685, 5.962], [3.461, 4.091, 9.289], [1.074, 7.456, 8.407], [0.328, 6.162, 5.642], [9.141, 1.09, 8.969], [9.542, 6.713, 6.52], [1.027, 3.856, 16.629], [3.537, 4.511, 7.735], [6.098, 1.207, 11.938], [6.591, 2.699, 15.137], [9.498, 5.559, 10.965], [3.166, 1.264, 8.127], [1.465, 8.93, 7.767], [0.661, 2.297, 11.67], [3.531, 7.357, 11.69], [2.218, 7.992, 5.442], [10.494, 0.381, 13.471], [7.616, 1.51, 11.461], [8.254, 5.712, 6.406], [1.367, 0.675, 9.812], [6.946, 0.243, 7.343], [1.1, 1.577, 13.082], [9.91, 8.871, 23.154], [2.906, 2.374, 21.585], [8.155, 4.778, 23.581], [8.158, 0.963, 22.066], [9.904, 2.376, 21.582], [4.657, 0.963, 22.069], [4.594, 5.027, 18.359], [5.767, 5.448, 14.233], [2.906, 7.621, 21.569], [1.158, 10.015, 23.586], [4.602, 8.887, 19.261], [8.161, 10.02, 23.587], [9.908, 5.094, 21.766], [6.408, 8.872, 23.158], [6.406, 10.348, 21.776], [1.159, 6.209, 22.049], [6.72, 1.237, 17.618], [8.089, 1.117, 19.923], [4.654, 10.019, 23.591], [9.724, 8.961, 17.543], [9.913, 7.622, 21.566], [2.908, 3.627, 23.167], [6.407, 3.63, 23.162], [8.156, 2.334, 23.538], [3.043, 2.093, 19.307], [9.906, 3.628, 23.164], [9.909, 10.348, 21.77], [1.046, 2.852, 14.092], [5.173, 1.858, 16.18], [8.045, 5.195, 18.264], [4.659, 2.332, 23.542], [4.758, 2.884, 17.949], [6.308, 7.91, 19.372], [1.158, 0.962, 22.064], [9.918, 2.273, 19.518], [1.155, 6.531, 19.885], [1.158, 7.573, 23.524], [9.949, 7.782, 19.295], [1.158, 4.772, 23.582], [1.183, 5.115, 18.188], [0.286, 3.987, 19.415], [6.293, 4.377, 19.209], [6.408, 5.095, 21.761], [8.161, 7.579, 23.52], [6.403, 2.374, 21.582], [2.91, 5.092, 21.768], [2.902, 7.895, 19.523], [8.158, 6.212, 22.047], [2.867, 6.619, 17.859], [4.659, 4.776, 23.583], [8.202, 6.426, 19.88], [2.907, 8.87, 23.157], [1.237, 1.356, 19.966], [8.247, 10.379, 18.161], [1.153, 2.329, 23.539], [4.622, 6.415, 19.915], [1.263, 9.0, 19.146], [5.28, 0.115, 15.224], [6.41, 7.625, 21.568], [2.69, 6.177, 14.919], [9.372, 2.906, 15.481], [2.829, 0.817, 17.827], [8.218, 10.248, 15.04], [9.887, 6.228, 17.893], [4.661, 7.578, 23.52], [6.4, 6.53, 17.844], [6.434, 2.362, 19.295], [2.908, 10.346, 21.773], [8.12, 8.944, 19.587], [4.752, 1.329, 19.998], [4.658, 6.211, 22.047], [1.177, 10.288, 17.363], [0.883, 1.176, 15.979], [5.009, 7.921, 15.683], [4.341, 0.765, 12.262], [6.76, 9.15, 17.388], [9.97, 0.917, 18.052], [2.629, 1.014, 13.02], [8.191, 4.446, 13.066], [3.24, 7.396, 16.1], [6.292, 6.374, 15.731], [9.185, 8.087, 15.962], [7.46, 7.659, 15.208], [4.614, 5.38, 16.391], [7.956, 3.745, 14.795], [6.498, 9.294, 15.62], [2.116, 8.78, 16.307], [3.984, 4.781, 14.61], [5.576, 5.972, 12.419], [8.368, 3.285, 18.616], [2.872, 4.139, 18.961], [3.819, 1.177, 10.61], [7.716, 5.049, 16.171]]}, "structure_after_r2SCAN": {"cell_angstrom": [10.5, 10.5, 29.0], "elements": "O O Si O Si O Si O O O O Si O Si O O Si O O O O O O Si O O O O Si O O O Si Si Si O O Si O O Si O Si O O Si Si O O Si O Si Si O Si Si O O O O O O O O O O O Si O O Si Si Hf O O Hf O Hf Hf O O O O O O Hf O Hf O O O O O Hf Hf O Hf Hf O O Hf Hf O O Hf Hf Hf O O Hf O Hf O O O O O O Hf Hf O O O Hf O Hf O O O O O O O O O O O O Hf O O O Hf Hf O O Ti O O O O Ti Ti Li O O Ti Ti O Ti Li O O O O", "tags": "111000110001001010101111110011110111101001001100010100001011100110110101222222112212222211212222122111211211212111222212121211211121111121121121111111111111111111111", "positions_angstrom": [[7.495, 2.905, 10.54], [3.191, 5.481, 10.125], [0.285, 6.697, 11.204], [10.055, 2.446, 9.205], [4.059, 4.326, 6.255], [10.076, 6.903, 8.046], [2.964, 5.905, 11.667], [8.472, 1.727, 12.876], [9.13, 8.247, 6.168], [6.52, 6.773, 8.009], [8.006, 0.011, 6.1], [4.246, 8.588, 10.819], [5.602, 4.932, 6.189], [1.937, 6.441, 5.947], [1.14, 7.342, 9.982], [5.473, 0.71, 6.837], [8.162, 5.539, 11.752], [7.048, 4.171, 8.241], [7.723, 7.032, 12.305], [9.766, 10.467, 7.953], [8.657, 0.642, 10.481], [5.52, 7.928, 10.082], [3.388, 9.376, 9.674], [2.978, 0.449, 9.522], [4.959, 3.623, 9.754], [10.106, 7.992, 11.885], [3.003, 5.303, 5.409], [2.064, 6.485, 7.572], [9.056, 0.35, 13.55], [4.114, 3.321, 15.048], [2.139, 3.244, 9.562], [3.883, 5.003, 12.609], [3.913, 1.186, 6.681], [8.524, 8.324, 11.692], [6.549, 3.954, 9.786], [4.629, 9.577, 12.037], [1.398, 5.932, 12.079], [9.46, 9.825, 6.463], [6.857, 5.27, 10.751], [7.665, 1.368, 8.294], [1.809, 9.397, 6.204], [8.073, 8.202, 10.096], [6.841, 5.403, 7.186], [6.835, 9.361, 8.213], [8.356, 9.648, 12.605], [0.954, 2.258, 10.048], [6.793, 7.977, 9.068], [0.389, 10.054, 5.679], [3.007, 0.001, 5.972], [0.787, 3.054, 15.454], [3.948, 2.685, 5.962], [3.465, 4.141, 9.296], [1.074, 7.456, 8.407], [0.328, 6.162, 5.642], [9.141, 1.09, 8.969], [9.542, 6.713, 6.52], [1.327, 4.258, 16.393], [3.537, 4.511, 7.735], [6.196, 1.227, 11.945], [6.754, 2.958, 15.089], [9.549, 5.676, 10.889], [3.166, 1.264, 8.127], [1.465, 8.93, 7.767], [0.704, 2.396, 11.609], [3.548, 7.418, 11.671], [2.218, 7.992, 5.442], [10.669, 0.566, 13.442], [7.686, 1.584, 11.452], [8.254, 5.712, 6.406], [1.416, 0.697, 9.84], [6.946, 0.243, 7.343], [1.233, 1.785, 13.03], [10.34, 9.332, 22.893], [3.337, 2.834, 21.324], [8.586, 5.238, 23.32], [8.589, 1.424, 21.804], [10.335, 2.836, 21.321], [5.088, 1.424, 21.808], [5.006, 5.424, 18.163], [5.95, 5.745, 13.993], [3.337, 8.082, 21.308], [1.589, 10.476, 23.325], [5.014, 9.312, 19.029], [8.592, 10.48, 23.325], [10.339, 5.555, 21.505], [6.839, 9.333, 22.897], [6.837, 10.809, 21.515], [1.59, 6.67, 21.788], [7.007, 1.54, 17.439], [8.521, 1.537, 19.659], [5.085, 10.48, 23.33], [10.154, 9.376, 17.292], [10.344, 8.082, 21.305], [3.339, 4.088, 22.906], [6.838, 4.091, 22.901], [8.586, 2.794, 23.277], [3.483, 2.532, 19.056], [10.337, 4.089, 22.903], [10.34, 10.809, 21.509], [1.2, 3.169, 13.887], [5.286, 2.053, 16.138], [8.445, 5.584, 18.017], [5.09, 2.792, 23.281], [5.158, 3.317, 17.801], [6.727, 8.318, 19.099], [1.589, 1.423, 21.803], [10.306, 2.694, 19.246], [1.562, 6.962, 19.614], [1.588, 8.034, 23.263], [10.347, 8.213, 19.024], [1.589, 5.232, 23.321], [1.552, 5.546, 17.933], [0.555, 4.47, 19.12], [6.718, 4.789, 19.003], [6.839, 5.556, 21.5], [8.591, 8.04, 23.259], [6.834, 2.835, 21.32], [3.34, 5.553, 21.507], [3.332, 8.32, 19.273], [8.589, 6.673, 21.786], [3.278, 7.04, 17.609], [5.09, 5.237, 23.321], [8.617, 6.855, 19.61], [3.338, 9.331, 22.895], [1.668, 1.804, 19.636], [8.633, 10.785, 17.861], [1.584, 2.789, 23.278], [5.032, 6.849, 19.668], [1.705, 9.451, 18.919], [5.541, 0.373, 15.058], [6.84, 8.086, 21.307], [2.974, 6.459, 14.786], [9.643, 3.095, 15.431], [3.404, 1.275, 17.472], [8.497, 10.503, 15.038], [10.266, 6.674, 17.601], [5.092, 8.039, 23.259], [6.781, 6.878, 17.594], [6.856, 2.77, 19.066], [3.338, 10.807, 21.512], [8.547, 9.377, 19.32], [5.159, 1.739, 19.761], [5.089, 6.672, 21.786], [1.616, 10.718, 17.173], [1.333, 1.576, 15.781], [5.305, 8.205, 15.507], [4.433, 0.837, 12.261], [7.103, 9.454, 17.233], [10.371, 1.315, 17.802], [2.748, 1.196, 12.982], [8.335, 4.546, 12.98], [3.525, 7.778, 15.86], [6.602, 6.619, 15.478], [9.491, 8.447, 15.782], [7.744, 7.956, 15.021], [4.986, 5.646, 16.199], [8.184, 3.879, 14.725], [6.751, 9.558, 15.483], [2.454, 9.202, 16.07], [4.237, 5.016, 14.506], [5.628, 6.203, 12.191], [8.729, 3.65, 18.314], [3.224, 4.56, 18.714], [3.919, 1.211, 10.586], [8.016, 5.333, 15.937]]}, "run_times": ["melt and quench of 2 cells with the learned potential PET-MAD, 64 runs (165 atoms): 2,270 to 5,485 s each on 4 vCPUs (AMD EPYC, Intel Xeon).", "r²SCAN relaxation, 128 runs (165 atoms): 124 to 843 s each on 16 vCPUs (AMD EPYC, Intel Xeon).", "HSE06 single point, 4 runs (165 atoms): 485 to 1,230 s each on 16 vCPUs (AMD EPYC, Intel Xeon)."]}